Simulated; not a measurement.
{"formula": "Cu6ZnGe", "space_group": "P-6m2", "property": "electron–phonon coupling and superconductivity", "method": {"name": "Harmonic phonons and their coupling to the electrons by linear response in r²SCAN, without spin–orbit coupling, and then the isotropic Eliashberg equations, with an assumed μ* of 0.13, the conventional value (arXiv:cond-mat/9604124), which we take at the phonons' root mean square energy", "program": "dft", "known_error": "In our tests on 39 superconductors it gave 0.3 to 5.5 times the measured transition temperature, and typically 1.3 times, on 20 its λ was typically 1.5 times the value inferred from experiment, and a few metals that hardly superconduct, or don't, got transitions of up to 12 K."}, "notes": ["The mesh of phonons stands for a supercell 13 Å wide. The electrons' smearing of 0.4 eV, with which the phonons were calculated, can hide a weak charge-density wave. For the sums over the Fermi surface, the phonons and their coupling were interpolated onto a much denser mesh.", "A transition temperature of zero means that none was found down to 0.1 K."], "caution": "Some of these results are doubtful; see the notes after them.", "values": {"electron_phonon_coupling_lambda": 0.3, "lambda_by_the_element_that_moves": {"Cu": 0.22, "Zn": 0.03, "Ge": 0.04}, "three_lowest_branches_share_of_lambda_percent": 27, "most_strongly_coupled_share_of_the_zone_that_gives_half_of_lambda_percent": 45, "superconducting_temperature_K": 0.0, "superconducting_temperature_at_other_mu_star_K": {"0.10": 0, "0.16": 0}, "superconducting_temperature_anisotropic_K": 0.0, "sommerfeld_coefficient_with_phonon_enhancement_mJ_per_K2_per_mol_of_formula_units": 7.2, "states_of_both_spins_at_fermi_level_per_eV_per_atom": 0.29, "plasma_energy_eV": 7.0, "root_mean_square_fermi_speed_1e6_m_per_s": 0.88, "coupling_weighted_logarithmic_mean_phonon_energy_meV": 15, "coupling_weighted_root_mean_square_phonon_energy_meV": 17, "lambda_times_mean_square_phonon_energy_meV2": 88, "phonon_energy_below_which_half_of_lambda_lies_meV": 15, "highest_phonon_energy_meV": 30}, "structure": {"cell": {"a": 5.157, "c": 4.2}, "sites": [["Cu", "3j", 0.5018, 0.4982, 0], ["Cu", "3k", 0.8326, 0.1674, 0.5], ["Zn", "1a", 0, 0, 0], ["Ge", "1d", "1/3", "2/3", 0.5]], "relaxed_in": "r²SCAN", "starting_structure": "a calculated one from the Alexandria database"}, "ground_state": {"method": "r²SCAN", "program": "dft", "energy_above_hull_meV_per_atom": 10, "magnetic_order": "none"}, "notes_on_the_results": {"notes": ["With an eighth of the points on the mesh for the Fermi surface, λ comes out within 1%. The full mesh's density of states is within 3% of the converged one. The phonons' own mesh wasn't refined. The phonons were calculated directly at none of the wavevectors that would double the primitive cell, so an instability there could be missed."]}, "run_times": {"this_property": ["r²SCAN single point, 2 runs (8 atoms): 8 s (150 k-points) and 20 s (1,200 k-points) on 4 vCPUs (Intel Xeon 6975P-C).", "r²SCAN relaxation (8 atoms, 441 k-points, 5 steps): 20 s on 4 vCPUs (Intel Xeon 6975P-C).", "r²SCAN DFPT electron–phonon coupling with its ground state, Boltzmann resistivity and Eliashberg equations (8 atoms, 9×9×9 k-mesh, 3×3×3 q-mesh, 20×20×20 fine k- and q-mesh): 10 min on 60 vCPUs (Intel Xeon).", "Together these used 11 vCPU-hours."]}}